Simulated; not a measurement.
{"formula": "C20H32CoN6O12", "space_group": "P-1", "property": "magnetic ground state among collinear orders", "method": {"name": "r²SCAN+rVV10", "program": "dft", "known_error": "On insulators without a U in our tests, it told rightly whether a magnet has a net moment or is an antiferromagnet in 124 of 135, missed measured ordered moments by 0.4 μB on average, and gave an order to 9 of 22 that really have none. Its competing phases and elements may have used any of our builds. Put on one zero, their energies agreed within 0.13 meV per atom in nine of ten, but about one magnetic run in fifty ended in another state."}, "notes": ["The moments are spins alone, and a site's is that within a sphere whose radius is about 0.4 of its atom's shortest bond.", "A label such as N1 counts that element's sites, in the structure's order.", "Without a U, the gap in r²SCAN+rVV10 of a compound with moments on an open d shell can be several times too narrow."], "caution": "Some of these results are doubtful; see the notes after them.", "structure": {"cell": {"a": 7.616, "b": 8.455, "c": 10.689, "alpha": 93.43, "beta": 100.83, "gamma": 109.43}, "sites": [["N", "2i", 0.1253, 0.823, 0.9748], ["N", "2i", 0.2938, 0.9115, 0.6507], ["N", "2i", 0.3702, 0.4441, 0.6136], ["H", "2i", 0.0148, 0.5606, 0.1993], ["H", "2i", -0.0148, 0.1307, 0.7807], ["H", "2i", 0.0795, 0.3955, 0.6039], ["H", "2i", 0.1527, 0.0572, 0.8007], ["H", "2i", 0.152, 0.4268, 0.457], ["H", "2i", 0.1816, 0.8496, 0.4129], ["H", "2i", 0.2131, 0.6031, 0.5769], ["H", "2i", 0.243, 0.1952, 0.5244], ["H", "2i", 0.3154, 0.4671, 0.9008], ["H", "2i", 0.2855, 0.5652, 0.2681], ["H", "2i", 0.3222, 0.9299, 0.3292], ["H", "2i", 0.3869, 0.9518, 0.0958], ["H", "2i", 0.4008, 0.2239, 0.6768], ["H", "2i", 0.4942, 0.2802, 0.5397], ["H", "2i", 0.5262, 0.7334, 0.0493], ["H", "2i", 0.4933, 0.6836, 0.7107], ["Co", "1a", 0, 0, 0], ["C", "2i", -0.0136, 0.316, 0.108], ["C", "2i", 0.0784, 0.5532, 0.8639], ["C", "2i", 0.1936, 0.4697, 0.56], ["C", "2i", 0.1792, 0.3122, 0.1639], ["C", "2i", 0.2641, 0.569, 0.9208], ["C", "2i", 0.3033, 0.8376, 0.0298], ["C", "2i", 0.3154, 0.4507, 0.2492], ["C", "2i", 0.3795, 0.7142, 1.0042], ["C", "2i", 0.3776, 0.276, 0.5866], ["C", "2i", 0.4866, 0.4362, 0.3074], ["O", "2i", 0.0965, 0.1275, 0.8442], ["O", "2i", 0.1332, 0.8677, 0.5755], ["O", "2i", 0.2115, 0.1798, 0.1312], ["O", "2i", 0.1984, 0.8423, 0.3244], ["O", "2i", 0.3139, 0.9641, 0.7664], ["O", "2i", 0.4347, 0.9027, 0.6101]], "relaxed_in": "r²SCAN+rVV10", "starting_structure": "a measured one from the Crystallography Open Database"}, "values": {"magnetic_order": "ferromagnetic", "kind_of_order_is_decided_in_this_method": false, "net_moment_μB_per_formula_unit": 3.0, "magnetisation_T": 0.055, "site_moments_μB": {"N1": 0.03, "Co": 2.58, "O3": 0.04}, "list_of_orders": [{"order": "spins opposed in all of the Co–Co pairs at 7.62 Å, all at 8.46 Å and all at 10.69 Å", "energy_meV_per_magnetic_atom": -0.2}, {"order": "spins opposed in all of the Co–Co pairs at 7.62 Å, all at 8.46 Å and none at 10.69 Å", "energy_meV_per_magnetic_atom": -0.2}, {"order": "spins opposed in none of the Co–Co pairs at 7.62 Å, all at 8.46 Å and all at 10.69 Å", "energy_meV_per_magnetic_atom": -0.2}, {"order": "spins opposed in none of the Co–Co pairs at 7.62 Å, all at 8.46 Å and none at 10.69 Å", "energy_meV_per_magnetic_atom": -0.2}, {"order": "parallel spins", "energy_meV_per_magnetic_atom": 0}]}, "ground_state": {"method": "r²SCAN+rVV10", "program": "dft", "energy_above_hull_meV_per_atom": 281}, "notes_on_the_results": {"notes": ["By their coarse meshes of k-points, the list's energies can be several meV off.", "Its volume ends 7% smaller than in the measured structure from which it began. The calculation leaves out thermal and zero-point expansion.", "The magnetic order is undecided, since the lowest states are too close to rank with confidence. One of them has opposed spins and no net moment, and the values are for another. The spins lie 7.6 Å or more apart and hardly couple, so they would be paramagnetic at all but the lowest temperatures.", "No state is clearly lower than this one, of those found from 13 collinear starts. The list's distances and energies, per Co, are from rougher runs with fewer k-points, on the structure relaxed from parallel spins. With the full k-points, and relaxed only where that promised a gain, the best other state lies 0.2 meV per Co lower. That is so slight that parallel spins are shown by convention. The list leaves out further states, from 0.0 up.", "Other spin states of Co were relaxed from the one that is given, of a net 3 μB per Co, with any net moment held. They kept its symmetry, so another distortion could lower them. The state of 1 μB lies 104 meV per Co lower. So the state of 3 μB, to which every other result here belongs, isn't the lowest."]}}